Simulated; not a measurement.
{"formula": "Zn2SnO4", "space_group": "P4_122", "property": "a dopant's or impurity's charge states, levels and formation energy", "of": {"defect": "Zr on Zn's site", "site": ["Zn", "4a", 0, 0.225, 0]}, "series": ["Guests on Zn's site in Zn2SnO4 (P4_122)", "Zr on Zn's site in different crystals"], "results": {"r²SCAN": {"method": {"name": "r²SCAN supercell at one k-point, searched from several starting structures in PBEsol, corrected for its size, and set against HSE06's band edges, with the energies of the states that are stable or nearly so from a larger supercell of 280 atoms", "program": "VASP 6.6.1 for the supercells and the alignment of the band edges, and our DFT code for the host's permittivities, gap in HSE06 and competing phases, with our own scripts for the search, the relaxations and the size correction", "known_error": "As it's run here, against 33 measured levels of 4d and 5d metals on a site (21 in Si or Ge), this method was 0.18 eV off on average, or 14% of the gap (35% at worst), and mostly too high, where guessing mid-gap is 26% off. Any that it didn't find in the gap (5) count as at its edge. That passed our mark. The tests of the method as it's run here weren't blind: the calculation, and our rules for which values count, were refined after results on those cases had been seen, though nothing was fitted to them. Formation energies were checked only for 8 interstitial 3d metals in Si, and were 0.43 eV (16%) from measured ones on average, and mostly too low.", "formation_energies": "They are VASP's, all lowered by 0.07 eV, which is our DFT code's difference from it on single points at a charge of +2, each with its own elements. That is because VASP's PAW files here are lighter."}, "values": {"host_band_gap_in_HSE06_eV": 3.27, "stable_charges": [2, 1, 0], "further_charges_may_be_stable": true, "transition_levels": [{"charges": "+2/+1", "rests_on": "a hydrogen-like model with r²SCAN's band mass", "above_valence_band_eV": 3.16, "below_conduction_band_eV": 0.11, "kind": "shallow donor"}, {"charges": "+1/0", "rests_on": "a hydrogen-like model with r²SCAN's band mass", "above_valence_band_eV": 3.24, "below_conduction_band_eV": 0.03, "kind": "shallow donor"}], "formation_energy_with_fermi_level_at_valence_band_top_eV": {"+2": -4.32, "+1": -1.16, "0": 2.08}, "formation_energy_with_fermi_level_in_mid_gap_eV": -1.05, "growth_for_these_energies": {"favours_the_defect": "most", "chemical_potentials_from_elements_at_0_K_eV": {"Zr": -5.63, "Zn": -0.48}, "in_equilibrium_with": ["the phases into which the crystal would decompose, in its place", "elemental Sn", "solid ZnO from the Materials Project", "solid SnO₂ from the Materials Project", "solid ZrO₂ from the Materials Project"]}}, "bader_charges": {"method": "Bader's partition of r²SCAN's density in our DFT code, on VASP's structures and spins, in units of e. They are usually much smaller than formal charges.", "by_the_cell's_charge": {"+2": {"guest": 2.65, "atom_that_it_replaces": 1.35, "nearest_neighbours": [{"element": "O", "count": 6, "mean_charge": -1.32, "in_the_perfect_crystal": -1.31}]}}}, "second_code": {"method": "Our DFT code repeated the stable states in r²SCAN as single points on VASP's structures and spins, with its own PAW files and its own energies of the elements. It then searched each for a lower electronic state, with the spin free and the atoms held. The structures, the band edges, any change in a larger supercell and any hydrogen-like estimate are taken from the first calculation, so those aren't checked.", "formation_energy_from_the_elements_in_mid_gap": {"VASP_eV": -6.14, "dft_eV": -6.21, "difference_as_percent": -1.1}, "search_by_charge": {"+2": "It found no state more than 0.05 eV lower."}}}, "HSE06": {"method": {"name": "HSE06 supercell at one k-point, with the atoms relaxed from where r²SCAN left them after a search in PBEsol, and corrected for its size, with r²SCAN's changes of energy in a larger supercell of 280 atoms", "program": "Our DFT code, after the semilocal runs in VASP 6.6.1, with our own scripts for the search, the relaxations and the size correction", "known_error": "As it's run here, against 33 measured levels of 4d and 5d metals on a site (21 in Si or Ge), this method was 0.12 eV off on average, or 10% of the gap (32% at worst), and mostly too high, where guessing mid-gap is 26% off. Any that it didn't find in the gap (6) count as at its edge. That passed our mark. The tests of the method as it's run here weren't blind: the calculation, and our rules for which values count, were refined after results on those cases had been seen, though nothing was fitted to them."}, "values": {"host_band_gap_eV": 3.31, "stable_charges": [2, 1, 0], "further_charges_may_be_stable": true, "transition_levels": [{"charges": "+2/+1", "rests_on": "a hydrogen-like model with r²SCAN's band mass", "above_valence_band_eV": 3.2, "below_conduction_band_eV": 0.11, "kind": "shallow donor"}, {"charges": "+1/0", "rests_on": "a hydrogen-like model with r²SCAN's band mass", "above_valence_band_eV": 3.28, "below_conduction_band_eV": 0.03, "kind": "shallow donor"}]}}, "DD-RSH-CAM": {"method": {"name": "DD-RSH-CAM supercell at one k-point, with the atoms relaxed from where r²SCAN left them after a search in PBEsol, and corrected for its size, with r²SCAN's changes of energy in a larger supercell of 280 atoms", "program": "Our DFT code, after the semilocal runs in VASP 6.6.1, with our own scripts for the search, the relaxations and the size correction", "known_error": "As it's run here, against 31 measured levels of 4d and 5d metals on a site (21 in Si or Ge), this method was 0.17 eV off on average, or 13% of the gap (32% at worst), and mostly too high, where guessing mid-gap is 25% off. Any that it didn't find in the gap (6) count as at its edge. That passed our mark. It gave no value for 2 more. The tests of the method as it's run here weren't blind: the calculation, and our rules for which values count, were refined after results on those cases had been seen, though nothing was fitted to them."}, "values": {"host_band_gap_eV": 4.78, "stable_charges": [2, 1, 0], "further_charges_may_be_stable": true, "transition_levels": [{"charges": "+2/+1", "rests_on": "a hydrogen-like model with r²SCAN's band mass", "above_valence_band_eV": 4.67, "below_conduction_band_eV": 0.11, "kind": "shallow donor"}, {"charges": "+1/0", "rests_on": "a hydrogen-like model with r²SCAN's band mass", "above_valence_band_eV": 4.75, "below_conduction_band_eV": 0.03, "kind": "shallow donor"}]}}}, "agreement": "The functionals r²SCAN, HSE06 and DD-RSH-CAM agree that this defect can turn positive (a donor level), and that it is stable at a charge of +2, +1 and 0. A level counts here however deep it is, and needn't dope the crystal. Further charges may be stable in each. Of the levels that can be compared, (+2/+1) differs most: r²SCAN, HSE06 and DD-RSH-CAM make it shallow by the same hydrogen-like model, and differ by 1% of the gap. These results aren't independent: the hybrids start from r²SCAN's structures and spins, or from each other's, and try no other charge, and r²SCAN takes HSE06's band edges.", "formation_energy_from_the_elements_in_mid_gap": {"about": "The guest comes from its element at 0 K, and any atom that it replaces returns to its own, so no compound limits their chemical potentials. The Fermi level is in the middle of HSE06's gap, and each method has its own lowest charge there. The elements have r²SCAN's structures and magnetic orders in each method, but for weak moments and moves worth under 0.05 eV, and any change that r²SCAN found in a larger supercell is added in each. Unless it's noted otherwise, the r²SCAN and rev-vdW-DF2 values are VASP's, shifted by our DFT code's difference from it on single points in r²SCAN. The HSE06 value comes from the same code and supercells as its levels, with no dispersion forces. The rev-vdW-DF2 value comes from single points in VASP on r²SCAN's structures and spins, at each charge within 0.5 eV of the lowest in r²SCAN. HSE06's and rev-vdW-DF2's formation energies haven't been checked against measurements. HSE06's value rests on elemental Zr, and a hybrid is poorly suited to a metal with partly filled d bands.", "r²SCAN": {"program": "VASP, shifted towards our DFT code", "charge": 2, "energy_eV": -6.21}, "HSE06": {"program": "our DFT code", "charge": 2, "energy_eV": -6.22, "by_charge_with_fermi_level_at_valence_band_top_eV": {"+2": -9.54}}, "rev-vdW-DF2": {"program": "VASP, shifted towards our DFT code", "charge": 2, "energy_eV": -5.96}, "agreement": {"on_the_sign": "they agree", "spread_eV": 0.26, "spread_as_percent_of_the_mean_size": 4}}, "explaining_quantities": {"about": "These are for the first supercell, and the charges that came out stable, except those whose energy is only an estimate. Each functional relaxes from the last one's structure, and stops once it's predicted to gain under 8 meV more (16 in r²SCAN, after its first step), so distances may be a few hundredths of an Å off its own minimum, or still the last one's. One k-point can split bonds that should be equal, by as much as 6% for a soft centre in a narrow gap, and so a splitting of that size doesn't show a real distortion. A guest's move off its site may be false too. Orbitals are Kohn–Sham ones at the supercell's one k-point, which misses the band edges, and count from that functional's own valence-band top with no correction for the cell's charge, so they aren't transition levels. The nearest atoms needn't all be bonded.", "host_band_edges_on_r²SCAN's_structure_with_the_mean_potentials_aligned": {"r²SCAN": {"valence_band_top_eV": 0.0, "conduction_band_bottom_eV": 2.01}, "HSE06": {"valence_band_top_eV": -0.96, "conduction_band_bottom_eV": 2.31}}, "host_static_permittivity_in_r²SCAN_principal_values": [10.9, 10.9, 10.9], "r²SCAN": {"moments_and_shares": "within VASP's atomic spheres", "nearest_atoms_of_the_replaced_atom_Å": {"O": [2.05, 2.05, 2.11, 2.11, 2.22, 2.22]}, "by_charge": {"+2": {"nearest_atoms_Å": {"O": [2.02, 2.02, 2.09, 2.09, 2.21, 2.21]}, "guest_off_its_site_Å": 0.1, "largest_move_of_a_host_atom_Å": 0.16, "the_cell's_moment_μB": 0, "highest_filled_orbital": {"eV": -0.08, "percent_on_the_guest": 0}, "lowest_empty_orbital": {"eV": 2.62, "percent_on_the_guest": 1}}}}, "HSE06": {"moments_and_shares": "Hirshfeld's and Voronoi's, in our DFT code", "nearest_atoms_of_the_replaced_atom_Å": {"O": [2.05, 2.05, 2.11, 2.11, 2.22, 2.22]}, "by_charge": {"+2": {"nearest_atoms_Å": {"O": [2.01, 2.01, 2.09, 2.09, 2.2, 2.2]}, "guest_off_its_site_Å": 0.09, "largest_move_of_a_host_atom_Å": 0.15, "the_cell's_moment_μB": 0, "highest_filled_orbital": {"eV": -0.05, "percent_on_the_guest": 0}, "lowest_empty_orbital": {"eV": 3.93, "percent_on_the_guest": 1}}}}, "DD-RSH-CAM": {"moments_and_shares": "Hirshfeld's and Voronoi's, in our DFT code", "nearest_atoms_of_the_replaced_atom_Å": {"O": [2.05, 2.05, 2.12, 2.12, 2.22, 2.22]}, "by_charge": {"+2": {"nearest_atoms_Å": {"O": [2.01, 2.01, 2.08, 2.08, 2.19, 2.19]}, "guest_off_its_site_Å": 0.06, "largest_move_of_a_host_atom_Å": 0.15, "the_cell's_moment_μB": 0, "highest_filled_orbital": {"eV": -0.05, "percent_on_the_guest": 0}, "lowest_empty_orbital": {"eV": 5.42, "percent_on_the_guest": 1}}}}}, "structure": {"host": {"relaxed_in": "r²SCAN", "relaxed_by": "our DFT code", "cell": {"a": 6.133, "c": 8.615}, "sites": [["Zn", "4a", 0, 0.225, 0], ["Zn", "4c", 0.2538, 0.2538, 0.375], ["Sn", "4b", 0.5, 0.2339, 0], ["O", "8d", 0.0103, 0.2554, 0.7561], ["O", "8d", 0.2574, 0.4776, 0.9901]], "starting_structure": "a calculated one from the Alexandria database"}, "defect_in_r²SCAN": {"supercell_vectors_Å": [[6.133, 6.133, -8.615], [6.133, -6.133, -8.615], [-6.133, 6.133, -8.615]], "the_16_nearest_atoms_from_the_guest_by_charge_Å": {"+2": [["O", -1.6, -1.23, 0.0], ["O", 1.6, -1.23, 0.0], ["O", 0.06, 0.29, -2.07], ["O", -0.06, 0.29, 2.07], ["O", 1.54, 1.59, -0.09], ["O", -1.54, 1.59, 0.09], ["Zn", -1.49, -1.28, 2.27], ["Zn", 1.49, -1.28, -2.27], ["Sn", -3.15, 0.17, 0.01], ["Sn", 3.16, 0.17, -0.01], ["Sn", 1.48, 1.82, -2.18], ["Sn", -1.47, 1.82, 2.18], ["Zn", -1.58, -2.94, -1.15], ["Zn", 1.59, -2.94, 1.15], ["O", 0.09, -2.79, -2.17], ["O", -0.09, -2.78, 2.17]]}}}, "notes": {"on all the methods": ["Charges from +2 to 0 were calculated, in a supercell of 112 atoms whose images lie 12.2 Å apart. There, at one mean-value k-point, away from Γ, VASP relaxed 26 defect structures with PBEsol, and then, with r²SCAN, the best at each charge that the defect held. A relaxation stops, often at its first step in the second functional, once it is predicted to gain under 4 meV more in the first or 8 meV in the second (16 after its first step), and that gain is counted. One that runs out of steps may have up to 50 meV left. The size correction (after Kumagai and Oba) uses a static permittivity of 10.9. Of the structures in PBEsol, 4 began from random distortions on the reported site, at a charge of +2. Where PBEsol left other forms near the best there, the lowest few were relaxed in r²SCAN too. That stage found no clearly lower state that is counted. Each of two sites of Zn had its own search through the charges. The numbers here are for the site Zn1, on which the defect costs least in r²SCAN, to within 0.05 eV, at a charge of +2.", "The levels on the other site are only for information, and are from r²SCAN's energies in the first supercell, counted from HSE06's valence-band top. On Zn2 it costs 0.22 eV more in mid-gap, and has (+2/+1) shallow, about 0.11 eV from the conduction-band bottom by a hydrogen-like model; (+1/0) shallow, about 0.028 eV from the conduction-band bottom by a hydrogen-like model.", "Only the nearest neighbours are listed, so longer bonds may be left out.", "An element's sites are numbered in the order in which the structure lists them.", "Every value leaves out spin–orbit coupling, which in r²SCAN hardly changes the host's gap.", "The host was relaxed with its symmetry kept. On a coarser k-mesh that both codes took, VASP's gap with the supercell's PAW files differs from our DFT code's in HSE06 by −0.052 eV (−1.6%), and in DD-RSH-CAM by −0.070 eV (−1.5%). The conduction-band bottom is set by our DFT code's gap, so depths below it from VASP's cells would change by as much against VASP's own.", "DD-RSH-CAM's share of exact exchange comes from the electronic permittivity in r²SCAN, and wasn't made self-consistent. Fitted to the screening in the random-phase approximation on r²SCAN's bands, its inverse range is 1.46 Å⁻¹.", "The search can still miss a lower structure. In 91 settled defects of a random sample, twelve further random starting structures at each charge that they held lowered the least energy at some Fermi level by over 0.1 eV in 11, in r²SCAN's first supercell. The median of those falls was 0.4 eV (17% of the gap), and the largest 1.9 eV. Counting unstable charges too, 27 of 424 states fell by over 0.1 eV. This record's values include no such further random structures.", "To scale any error here, 0.1 eV is 3.1% of this crystal's gap in HSE06. The tests and other runs of ours that the methods' notes cite mostly used earlier builds of the programs."], "on r²SCAN": ["Aligned by the mean electrostatic potential, HSE06's valence-band top lies 0.96 eV below r²SCAN's, and its conduction-band bottom 0.30 eV above r²SCAN's, whose gap is 2.01 eV with the supercell's settings. Unless it is said below, a deep level stays put while those edges move, so its depth changes by that edge's shift.", "With r²SCAN, VASP also relaxed the states that are stable or nearly so in a larger supercell, of 280 atoms whose images lie 16.2 Å apart, and corrected them likewise. That changed their energies by −0.04 eV at +2. The results include those changes, while the structures are the first cell's. Any other charge takes the change of the nearest one that was repeated. Counting from the valence-band top, the first cell alone gave (+2/+1) shallow, about 0.11 eV from the conduction-band bottom by a hydrogen-like model; (+1/0) shallow, about 0.028 eV from the conduction-band bottom by a hydrogen-like model.", "The level (+2/+1) is shallow: no deeper state of its electron was found by a search that began in PBEsol, and a hydrogen-like model with a calculated band mass of 0.25 free-electron masses binds it by roughly 0.11 eV. The level (+1/0) is shallow: no deeper state of its electron was found by a search that began in PBEsol, and a hydrogen-like model with a calculated band mass of 0.25 free-electron masses binds it by roughly 0.028 eV.", "At a charge of +2, it has 6 O at 2.02 to 2.21 Å, where Zn had 6 O at 2.05 to 2.21 Å.", "These energies put the crystal 7 meV per atom above its competing phases of other formulas, which is within the functional's error, so it is taken as level with them, which narrows the chemical potentials' range or fixes them.", "Where Zr has a partly filled d or f shell, its levels are less sure, since r²SCAN misplaces such a shell. No run was made at a negative charge, since the search stops where PBEsol shows no level of the defect's own for more electrons, so such a state isn't ruled out.", "O₂ is taken as no richer than at 1000 K and 1 bar, and all else is at 0 K. With the Fermi level less than 2.16 eV above the valence-band top its energy is below zero, so it would form until it had pushed the Fermi level back.", "HSE06 often makes so wide a gap too narrow, by a few tenths of an eV or, in the widest, by over 2 eV, so levels may lie further from one edge or both than is given, and one just inside the true gap may be missed. The edges' error also passes into the formation energies of charged states, and of those with a shallow or localised carrier.", "The chemical potentials rest on energies at 0 K in r²SCAN, by our DFT code, of the elements, the host and any competing phases, each relaxed within its symmetry and searched for lower magnetic states in small cells. Those phases were picked from lists of known and predicted crystals by earlier calculations and learned potentials' estimates, so one may have been missed. Unmeasured cells that seem to be only the host with a little of the guest weren't counted."], "on HSE06": ["Our DFT code then relaxed the perfect cell and two of the defect's structures in HSE06, on the same lattice. The perfect cell's atoms moved by up to 0.02 Å, which gained 0.13 eV, and the defect's structures were given the same moves beforehand. The valence-band top and the gap of 3.31 eV are HSE06's by our DFT code for the crystal's own cell, whose atoms were relaxed likewise, but on a k-mesh and with its symmetry kept. That widened the gap by 0.04 eV.", "At each structure's end our DFT code searched for a lower electronic state, with the net spin free. The atoms were held in that search, so it can miss a state that is lower only once they have moved. For the states that count it found none more than 0.03 eV lower.", "With r²SCAN, VASP also relaxed the states that are stable or nearly so in a larger supercell, of 280 atoms whose images lie 16.2 Å apart, and corrected them likewise. That changed their energies by −0.04 eV at +2. HSE06 wasn't run in that cell, and its energies at those charges are given the same changes. Any other charge takes the change of the nearest one that was repeated.", "As the Fermi level rises through the gap, the defect's charge goes from +2 to +1, then 0. (+2/+1) is shallow: no deeper state of its electron was found, and a hydrogen-like model with a calculated band mass of 0.25 free-electron masses binds it by roughly 0.11 eV. (+1/0) is shallow: no deeper state of its electron was found, and a hydrogen-like model with a calculated band mass of 0.25 free-electron masses binds it by roughly 0.028 eV. No negative state was found to be stable in the gap.", "Counting from the valence-band top, the study from r²SCAN's energies, in HSE06's gap of 3.27 eV on r²SCAN's structure, has (+2/+1) shallow, about 0.11 eV from the conduction-band bottom by a hydrogen-like model; (+1/0) shallow, about 0.028 eV from the conduction-band bottom by a hydrogen-like model.", "At a charge of +2, it has 6 O at 2.01 to 2.20 Å, where Zn had 6 O at 2.05 to 2.21 Å.", "In HSE06 some of the charge is in a band at a charge of +1, so that state is left out.", "The defect's own relaxation in HSE06 gained 0.03 eV at +2.", "Where Zr has a partly filled d or f shell, its levels are less sure, since its starting structures and spins come from semilocal functionals, and a hybrid too can misplace such a shell. No run was made at a negative charge, since the search stops where PBEsol shows no level of the defect's own for more electrons, so such a state isn't ruled out.", "These further numbers aren't settled. A state at a charge of +1 isn't counted, since some of the charge is in a band. If it is counted, then by HSE06's own states, at +2 and +1, (+2/+1) lies 0.17 eV inside the conduction band. The energy of so spread an electron depends on the cell. At its one k-point, the perfect crystal's lowest empty level lies 0.71 eV above the conduction-band bottom, and the electron gains up to 0.10 eV by exchange with itself.", "A shallow level's depth isn't the hybrid's own, since the model takes the mass and permittivity that the study in r²SCAN used. HSE06 often makes so wide a gap too narrow, by a few tenths of an eV or, in the widest, by over 2 eV, so levels may lie further from one edge or both than is given, and one just inside the true gap may be missed."], "on DD-RSH-CAM": ["Our DFT code then relaxed the perfect cell and two of the defect's structures in DD-RSH-CAM, on the same lattice. The perfect cell's atoms moved by up to 0.04 Å, which gained 0.55 eV, and the defect's structures were given the same moves beforehand. The valence-band top and the gap of 4.78 eV are DD-RSH-CAM's by our DFT code for the crystal's own cell, whose atoms were relaxed likewise, but on a k-mesh and with its symmetry kept. That widened the gap by 0.08 eV. DD-RSH-CAM's share of exact exchange falls from 100% at short range to 24% at long range, which is the inverse of the crystal's electronic permittivity, and is half way between at 0.3 Å.", "At each structure's end our DFT code searched for a lower electronic state, with the net spin free. The atoms were held in that search, so it can miss a state that is lower only once they have moved. For the states that count it found none more than 0.03 eV lower.", "With r²SCAN, VASP also relaxed the states that are stable or nearly so in a larger supercell, of 280 atoms whose images lie 16.2 Å apart, and corrected them likewise. That changed their energies by −0.04 eV at +2. DD-RSH-CAM wasn't run in that cell, and its energies at those charges are given the same changes. Any other charge takes the change of the nearest one that was repeated.", "As the Fermi level rises through the gap, the defect's charge goes from +2 to +1, then 0. (+2/+1) is shallow: no deeper state of its electron was found, and a hydrogen-like model with a calculated band mass of 0.25 free-electron masses binds it by roughly 0.11 eV. (+1/0) is shallow: no deeper state of its electron was found, and a hydrogen-like model with a calculated band mass of 0.25 free-electron masses binds it by roughly 0.028 eV. No negative state was found to be stable in the gap.", "Counting from the valence-band top, the study from r²SCAN's energies, in HSE06's gap of 3.3 eV, has (+2/+1) shallow, about 0.11 eV from the conduction-band bottom by a hydrogen-like model; (+1/0) shallow, about 0.028 eV from the conduction-band bottom by a hydrogen-like model.", "At a charge of +2, it has 6 O at 2.01 to 2.19 Å, where Zn had 6 O at 2.05 to 2.21 Å.", "In DD-RSH-CAM some of the charge is in a band at a charge of +1, so that state is left out.", "The defect's own relaxation in DD-RSH-CAM gained 0.06 eV at +2.", "Where Zr has a partly filled d or f shell, its levels are less sure, since its starting structures and spins come from semilocal functionals, and a hybrid too can misplace such a shell. No run was made at a negative charge, since the search stops where PBEsol shows no level of the defect's own for more electrons, so such a state isn't ruled out.", "These further numbers aren't settled. A state at a charge of +1 isn't counted, since some of the charge is in a band. If it is counted, then by DD-RSH-CAM's own states, at +2 and +1, (+2/+1) lies 0.12 eV below the conduction-band bottom. The energy of so spread an electron depends on the cell. At its one k-point, the perfect crystal's lowest empty level lies 0.74 eV above the conduction-band bottom, and the electron gains up to 0.40 eV by exchange with itself.", "A shallow level's depth isn't the hybrid's own, since the model takes the mass and permittivity that the study in r²SCAN used. In our tests on oxides of Zn, Cd or main-group metals, DD-RSH-CAM's gap was usually wider than the measured one, in nine of them by 0.7 eV on average. So this gap may be too wide, and levels may lie nearer one edge or both than is given."]}, "run_times": ["HSE06 single point, with a search for lower states, in our DFT code (112 atoms): 18 s on one H100.", "HSE06 relaxation, with a search for lower states, in our DFT code (112 atoms): 21 s on one H200.", "HSE06 band edges of the host in our DFT code (28 atoms): 30 s on 16 vCPUs (AMD EPYC).", "HSE06 relaxation of the host's own cell in our DFT code (28 atoms): 87 s on 8 vCPUs (AMD EPYC).", "HSE06 band edges of the host in our DFT code (28 atoms): 61 s on 8 vCPUs (AMD EPYC).", "HSE06 relaxation, with a search for lower states, in our DFT code, 2 runs (112 atoms): 1,166 to 2,038 s each on 16 vCPUs (Intel Xeon).", "DD-RSH-CAM single point, with a search for lower states, in our DFT code (112 atoms): 419 s on 16 vCPUs (AMD EPYC).", "DD-RSH-CAM relaxation, with a search for lower states, in our DFT code, 3 runs (112 atoms): 544 to 1,560 s each on 16 vCPUs (AMD EPYC).", "DD-RSH-CAM band edges of the host in our DFT code (28 atoms): 41 s on 16 vCPUs (AMD EPYC).", "DD-RSH-CAM relaxation of the host's own cell in our DFT code (28 atoms): 169 s on 8 vCPUs (Intel Xeon).", "DD-RSH-CAM band edges of the host in our DFT code (28 atoms): 123 s on 8 vCPUs (AMD EPYC).", "HSE06 single point of a reference in our DFT code, 2 runs (2 atoms): 28 to 41 s each on 8 vCPUs (AMD EPYC).", "r²SCAN single point, with a search for lower states, in our DFT code, 2 runs (112 atoms): 63 to 143 s each on 16 vCPUs (Intel Xeon).", "r²SCAN single point of a reference in our DFT code, 2 runs (2 atoms): 6 to 8 s each on 8 vCPUs (AMD EPYC)."]}